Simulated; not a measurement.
{"formula": "Y2SnSb", "space_group": "Cmcm", "property": "electric field gradients and quadrupole couplings", "method": {"name": "r²SCAN+rVV10", "program": "dft", "known_error": "In our tests on 74 crystals, 83 quadrupole couplings of various elements lay typically 10% from the measured ones, and within 25% four times in five, though small ones can be far off."}, "notes": ["The gradients are for atoms at rest. Vzz is the tensor's principal value of largest size. A coupling is the size of eQVzz/h, for the isotope's tabulated quadrupole moment Q (Stone, IAEA, INDC(NDS)-0833, 2021). A site's number counts its element's sites in the structure's order.", "Spin–orbit coupling is left out, which can move the gradients at and beside Sn and Sb. In our tests it moved some heavy elements' by next to nothing, and Bi's in Bi₂Se₃ by over half."], "caution": "Some of these results are doubtful; see the notes after them.", "values": {"sites": {"Y1": {"Vzz_1e21_V_per_m2": -1.28, "asymmetry": 0.02}, "Y2": {"Vzz_1e21_V_per_m2": 1.62, "asymmetry": 0.13}, "Sn": {"Vzz_1e21_V_per_m2": -16.0, "asymmetry": 0.52}, "Sb": {"Vzz_1e21_V_per_m2": -4.08, "asymmetry": 0.01, "Vzz_axis": "along b (towards a neighbouring Y)", "isotope": "121Sb", "quadrupole_coupling_size_MHz": 53.6, "highest_NQR_line_MHz": 16.1}}}, "structure": {"cell": {"a": 4.454, "b": 23.763, "c": 4.305}, "sites": [["Y", "4c", 0, 0.0625, 0.25], ["Y", "4c", 0, 0.3164, 0.25], ["Sn", "4c", 0, 0.4536, 0.25], ["Sb", "4c", 0, 0.1879, 0.25]], "relaxed_in": "r²SCAN+rVV10", "starting_structure": "a calculated one from the Alexandria database"}, "ground_state": {"method": "r²SCAN+rVV10", "program": "dft", "energy_above_hull_meV_per_atom": 14, "magnetic_order": "none"}, "notes_on_the_results": {"notes": ["By Löwdin's projections, Sb's p orbital along the axis of Vzz holds 1.33 electrons, and the two across it 1.32 each on average. These counts move charge from anions to cations, so they compare only between sites with like neighbours, and to about 0.03 electron. In our tests an imbalance of under 0.2 electron followed the gradient poorly.", "At Y1, Y2 and Sn, a coarser mesh of k-points may change the gradient by up to a quarter, or by 0.04 × 10²¹ V/m² where it is small."]}, "run_times": {"this_property": ["r²SCAN+rVV10 single point with electric field gradients, 2 runs (8 atoms): 17 s (810 k-points) and 18 s (1,760 k-points) on 16 vCPUs (AMD EPYC).", "r²SCAN+rVV10 single point (8 atoms, 480 k-points): 12 s on 16 vCPUs (AMD EPYC).", "Together these used 13 vCPU-minutes."]}}